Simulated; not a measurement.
{"formula": "YRuSi", "space_group": "Pnma", "property": "vacancy", "of": {"defect": "Si vacancy", "charge": 0}, "method": {"name": "r²SCAN supercell, relaxed in a fixed cell", "program": "dft", "known_error": "In 25 pure metals the vacancy's energy was 0.3 eV from the measured one on average and up to 1.1 eV off; no alloy or metallic compound was checked, and of magnetic compounds only two oxides, whose O vacancies were 0.3 and 0.9 eV too high."}, "notes": ["It is in a supercell of 48 atoms that repeats every 10.0 Å.", "In the compound the chemical potential of Si is at most its element's, and wherever it is lower, the vacancy costs less by as much.", "The remaining notes are on the crystal's structure and ground state.", "A real form can lie above another if it is made at high pressure or temperature. DFT can also misrank two forms, as r²SCAN puts rutile above anatase, and hcp Co above bcc."], "caution": "The crystal's structure or ground state is in some doubt; see the notes after the results.", "values": {"formation_energy_with_its_atom_put_in_its_element_eV": 3.55, "the_same_with_no_atom_moved_eV": 4.12, "element_as": "Si (space group Fd-3m)", "change_of_net_moment_muB": 0.0}, "structure": {"cell": {"a": 6.997, "b": 4.322, "c": 7.084}, "sites": [["Y", "4c", 0.0138, 0.25, 0.1871], ["Ru", "4c", 0.3477, 0.25, 0.9329], ["Si", "4c", 0.1942, 0.25, 0.6054]], "relaxed_in": "r²SCAN", "starting_structure": "a calculated one from the Materials Project"}, "ground_state": {"method": "r²SCAN", "program": "dft", "energy_above_hull_meV_per_atom": 20, "magnetic_order": "none"}, "notes_on_the_results": {"notes": ["Relaxing moves the nearest atoms: 4 Ru by 0.23 Å outwards on average.", "A learned potential (PET-OMat) gave DFT its first guess, and found no other low minimum by pushing the atoms around this vacancy.", "The remaining notes are on the crystal's structure and ground state.", "The crystal lies 20 meV per atom above another structure of this formula, one built by analogy with a form of GdRuSi, in space group P4/nmm."]}, "run_times": {"this_property": ["The learned potential PET-OMat, relaxations of a supercell with a vacancy (47 atoms, 1 defect position): 22 s on 16 vCPUs (Intel Xeon).", "r²SCAN relaxation in a fixed cell, 2 runs (16 k-points): 22 s (48 atoms, 4 steps) and 30 s (47 atoms, 5 steps) on 16 vCPUs (AMD EPYC).", "r²SCAN single point, 5 runs: from 14 s (12 atoms, 864 k-points) to 2.0 min (47 atoms, 6×6×6 k-mesh) on 16 vCPUs (AMD EPYC), summing to 3.9 min.", "r²SCAN single point (12 atoms, 64 k-points): 11 s on 4 vCPUs (AMD EPYC).", "Together these used 83 vCPU-minutes.", "Its runs, timed or not, include those on the perfect crystal, but not any shared ones behind its element's energy."]}}